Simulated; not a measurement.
{"formula": "Mg3TaRh4", "space_group": "Pmmm", "property": "electric field gradients and quadrupole couplings", "method": {"name": "r²SCAN", "program": "dft", "known_error": "In our tests on 74 crystals, 83 quadrupole couplings of various elements lay typically 10% from the measured ones, and within 25% four times in five, though small ones can be far off."}, "notes": ["The gradients are for atoms at rest. Vzz is the tensor's principal value of largest size. A coupling is the size of eQVzz/h, for the isotope's tabulated quadrupole moment Q (Stone, IAEA, INDC(NDS)-0833, 2021). A site's number counts its element's sites in the structure's order.", "Spin–orbit coupling is left out, which can move the gradients at and beside Ta. In our tests it moved some heavy elements' by next to nothing, and Bi's in Bi₂Se₃ by over half."], "caution": "Some of these results are doubtful; see the notes after them.", "values": {"sites": {"Mg1": {"Vzz_1e21_V_per_m2": -0.69, "asymmetry": 0.87, "Vzz_axis": "along b", "isotope": "25Mg", "quadrupole_coupling_size_MHz": 3.34, "highest_NQR_line_MHz": 0.903}, "Mg2": {"Vzz_1e21_V_per_m2": 0.19, "asymmetry": 0.01, "Vzz_axis": "along b", "isotope": "25Mg", "quadrupole_coupling_size_MHz": 0.913, "highest_NQR_line_MHz": 0.274}, "Ta": {"Vzz_1e21_V_per_m2": 11.4, "asymmetry": 0.04, "isotope": "181Ta", "quadrupole_coupling_size_MHz": 870, "highest_NQR_line_MHz": 186}, "Rh1": {"Vzz_1e21_V_per_m2": -1.95, "asymmetry": 0.88}, "Rh2": {"Vzz_1e21_V_per_m2": -5.72, "asymmetry": 0.81}, "Rh3": {"Vzz_1e21_V_per_m2": -5.53, "asymmetry": 0.2}}}, "structure": {"cell": {"a": 3.172, "b": 4.398, "c": 8.669}, "sites": [["Mg", "1a", 0, 0, 0], ["Mg", "2r", 0, 0.5, 0.2425], ["Ta", "1c", 0, 0, 0.5], ["Rh", "1f", 0.5, 0.5, 0], ["Rh", "1h", 0.5, 0.5, 0.5], ["Rh", "2s", 0.5, 0, 0.2646]], "relaxed_in": "r²SCAN", "starting_structure": "a calculated one from the Alexandria database"}, "ground_state": {"method": "r²SCAN", "program": "dft", "energy_above_hull_meV_per_atom": 30, "magnetic_order": "none"}, "notes_on_the_results": {"notes": ["At Ta, Rh1, Rh2 and Rh3, a coarser mesh of k-points may change the gradient by up to a quarter, or by 0.04 × 10²¹ V/m² where it is small.", "Where the asymmetry is near 1, Vzz's sign and axis say little.", "The remaining notes are on the crystal's structure and ground state.", "The crystal lies 30 meV per atom above another structure of this formula, one built by analogy with a form of ThMg₃Rh₄, in space group R-3m."]}, "run_times": {"this_property": ["r²SCAN single point with electric field gradients, 2 runs (8 atoms): 11 s (1,540 k-points) and 21 s (3,192 k-points) on 16 vCPUs (AMD EPYC)."]}}